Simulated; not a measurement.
{"formula": "ZrMoSi", "space_group": "Pnma", "property": "electron–phonon coupling and superconductivity", "method": {"name": "Harmonic phonons and their coupling to the electrons by linear response in r²SCAN, without spin–orbit coupling, and then the isotropic Eliashberg equations, with an assumed μ* of 0.13, the conventional value (arXiv:cond-mat/9604124), which we take at the phonons' root mean square energy", "program": "dft", "known_error": "In our tests on 39 superconductors it gave 0.3 to 5.5 times the measured transition temperature, and typically 1.3 times, on 20 its λ was typically 1.5 times the value inferred from experiment, and a few metals that hardly superconduct, or don't, got transitions of up to 12 K."}, "notes": ["The mesh of phonons stands for a supercell 13 Å wide. The electrons' smearing of 0.4 eV, with which the phonons were calculated, can hide a weak charge-density wave. For the sums over the Fermi surface, the phonons and their coupling were interpolated onto a much denser mesh.", "A transition temperature of zero means that none was found down to 0.1 K.", "Our own script gets the gap at 0 K, which is Δ and not 2Δ, from the isotropic transition by Mitrović's fit, the coherence length from that gap, and the penetration depth from λ and the plasma energy, as means over directions for a crystal without defects."], "caution": "Some of these results are doubtful; see the notes after them.", "structure": {"cell": {"a": 6.979, "b": 3.527, "c": 8.219}, "sites": [["Zr", "4c", 0.0432, 0.25, 0.1679], ["Mo", "4c", 0.131, 0.25, 0.561], ["Si", "4c", 0.257, 0.25, 0.8631]], "relaxed_in": "r²SCAN", "starting_structure": "a calculated one from the Materials Project"}, "values": {"electron_phonon_coupling_lambda": 0.36, "lambda_by_the_element_that_moves": {"Zr": 0.15, "Mo": 0.15, "Si": 0.06}, "three_lowest_branches_share_of_lambda_percent": 12, "most_strongly_coupled_share_of_the_zone_that_gives_half_of_lambda_percent": 41, "superconducting_temperature_K": 0.17, "superconducting_temperature_at_other_mu_star_K": {"0.10": 0.52, "0.16": 0}, "superconducting_temperature_anisotropic_K": 0.19, "superconducting_temperature_by_mcmillans_formula_K": 0.19, "superconducting_temperature_by_allen_and_dynes_formula_K": 0.19, "superconducting_gap_meV": 0.026, "london_penetration_depth_nm": 77, "coherence_length_nm": 2100, "sommerfeld_coefficient_with_phonon_enhancement_mJ_per_K2_per_mol_of_formula_units": 4.3, "states_of_both_spins_at_fermi_level_per_eV_per_atom": 0.44, "plasma_energy_eV": 3.0, "root_mean_square_fermi_speed_1e6_m_per_s": 0.36, "coupling_weighted_logarithmic_mean_phonon_energy_meV": 23, "coupling_weighted_root_mean_square_phonon_energy_meV": 26, "lambda_times_mean_square_phonon_energy_meV2": 240, "phonon_energy_below_which_half_of_lambda_lies_meV": 23, "highest_phonon_energy_meV": 50}, "ground_state": {"method": "r²SCAN", "program": "dft", "energy_above_hull_meV_per_atom": 0, "magnetic_order": "none"}, "notes_on_the_results": {"notes": ["The density of states is averaged over much less than 0.1 eV, and a mean over that range differs from it.", "The anisotropic transition temperature is from equations that let the gap vary over the Fermi surface, and follow the density of states away from the Fermi level. At a quarter of that temperature, the middle 90% of the states at the Fermi level have gaps of 0.024 to 0.034 meV, a spread of 37% of their mean. With a transition under 1 K, that spread is unsure, and isn't among the values.", "With an eighth of the points on the mesh for the Fermi surface, λ comes out within 1%, and the transition within 0.1 K. The density of states on the mesh for the Fermi surface is 4% above the converged one, so λ is probably about as much too high. The figure that is given for the states at the Fermi level is the converged one, and not the mesh's. The phonons' own mesh wasn't refined. At q = (0, 0, 0.5), q = (0, 0.5, 0.5), q = (0.5, 0, 0) and q = (0.5, 0.5, 0) in the reciprocal axes of the cell that is given, where a distortion would double the primitive cell, the phonons are merely interpolated, so an instability there could be missed."]}, "run_times": {"this_property": ["r²SCAN single point, 2 runs (12 atoms): 12 s (60 k-points) and 49 s (432 k-points) on 4 vCPUs (Intel Xeon).", "r²SCAN relaxation (12 atoms, 192 k-points, 3 steps): 16 s on 4 vCPUs (AMD EPYC 9R45).", "r²SCAN DFPT electron–phonon coupling with its ground state, Boltzmann resistivity and Eliashberg equations (12 atoms, 216 k-points, 8-point q-mesh, 4,096-point fine k- and q-mesh): 51 min on 60 vCPUs (Intel Xeon).", "Together these used 51 vCPU-hours."]}}